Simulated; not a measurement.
{"formula": "Ba2TeSe2", "space_group": "I4/mmm", "property": "electronic permittivity and Born charges", "method": {"name": "HSE06 perturbation theory, with the ions held, on the structure from r²SCAN+rVV10", "program": "dft", "known_error": "In our tests of HSE06 on 19 crystals without moments, the electronic permittivity was typically 2% from the measured one, and at worst 35% too low."}, "notes": ["The indices and the reflectance, at normal incidence, hold well below the gap and above the vibrations, and the polarisability is by Clausius and Mossotti's relation. A single permittivity is a mean over directions, and the single index and the reflectance follow from the mean electronic permittivity. The principal indices are listed lowest first, and the birefringence is their spread.", "Tensors have x along a and y in the plane of a and b, and a Born tensor is that of the atom at its site's listed position, with a row for each direction of the field.", "The structure's stability wasn't tested in HSE06.", "The values leave out spin–orbit coupling.", "The remaining notes are on the crystal's structure and ground state.", "The gap in r²SCAN+rVV10 is typically 20 to 30% too narrow, by our tests."], "caution": "Some of these results are doubtful; see the notes after them.", "values": {"electronic_permittivity": 6.56, "refractive_index": 2.56, "principal_refractive_indices": [2.282, 2.282, 3.043], "birefringence": 0.761, "reflectance_below_the_gap": 0.192, "electronic_polarisability_Å3_per_formula_unit": 26.4, "electronic_permittivity_tensor": [[5.21, 0, 0], [0, 5.21, 0], [0, 0, 9.26]], "born_charges_e": [{"site": "Ba", "mean": 2.85, "tensor": [[2.93, 0, 0], [0, 2.93, 0], [0, 0, 2.68]]}, {"site": "Te", "mean": 0.16, "tensor": [[-1.87, 0, 0], [0, -1.87, 0], [0, 0, 4.22]]}, {"site": "Se", "mean": -2.93, "tensor": [[-2.0, 0, 0], [0, -2.0, 0], [0, 0, -4.79]]}]}, "structure": {"cell": {"a": 4.527, "c": 16.624}, "sites": [["Ba", "4e", 0, 0, 0.3676], ["Te", "2a", 0, 0, 0], ["Se", "4e", 0, 0, 0.1709]], "relaxed_in": "r²SCAN+rVV10", "starting_structure": "a calculated one from the Alexandria database"}, "ground_state": {"method": "r²SCAN+rVV10", "program": "dft", "energy_above_hull_meV_per_atom": 30, "magnetic_order": "none"}, "notes_on_the_results": {"notes": ["Those differ slightly, which adds to the error of any difference between the runs, and can by itself fail a check.", "The field's k-mesh was a little too coarse. So HSE06's response is corrected by two thirds of the change that r²SCAN shows from that mesh to a converged one, since HSE06's electronic permittivity changed by about that share in our tests. Uncorrected, the mean electronic permittivity is 6.38."]}, "run_times": {"this_property": ["HSE06 single point (5 atoms, 32 k-points): 16 s on 16 vCPUs (Intel Xeon).", "HSE06 DFPT permittivity and Born charges with their ground state (5 atoms, 32 k-points): 6.4 min on 16 vCPUs (Intel Xeon).", "r²SCAN DFPT permittivity and Born charges with their ground state (5 atoms, 32 k-points): 55 s on 4 vCPUs (Intel Xeon).", "r²SCAN DFPT permittivity and Born charges with their ground state (5 atoms, 100 k-points, 600-point k-mesh for the density and further k-points of its own for the field's response): 64 s on 4 vCPUs (AMD EPYC).", "Together these used 1.9 vCPU-hours."]}}